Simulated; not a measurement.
{"property": "XPS core-level shifts at a defect", "host": "SiGe, ordered as zinc blende (the real alloy is random)", "formula": "SiGe", "space_group": "F-43m", "defect": "Sb on a site of Si", "symbol": "Sb_Si(+1)", "charge": 1, "series": ["Core-level shifts of the host's atoms around a guest on a site of Si in SiGe, ordered as zinc blende (the real alloy is random)"], "method": "Every value is calculated by DFT, and not measured, in the plane-wave PAW program VASP 6.6.1. The cell has 216 sites, on a lattice from r²SCAN in our DFT code, with one mean-value k-point, a cutoff of 410 eV, a finer grid for the density than usual and the PAW files Ge_GW, Sb_d_GW and Si_GW. The Ge that gets a hole has Ge_d_GW instead, whose d shell is in the valence, both with the hole and without, but not in the relaxation or the table of atoms. The start is the lowest state of this charge in an earlier search of many sites, shapes and spins, in r²SCAN and HSE06. Its relaxation is in the meta-GGA r²SCAN, as a closed shell. That state's bonds, charges and core levels are used to choose at most three atoms, within 5.5 Å of the defect. On that structure, r²SCAN, the screened hybrid HSE06 and the GGA PBEsol give each one's binding energy as the difference of two total energies (ΔSCF), without and with a whole core hole. Its electron leaves the cell, the valence electrons relax, and the atoms and the other core electrons are held. The hole has no spin, and there is no spin–orbit coupling. Such an energy holds a constant of the PAW file, so only its shift is given, from a reference in the same supercell. Our own code aligns each cell with the perfect one by its far atoms' core levels, and takes out the potential of a charged defect's images, as Kumagai and Oba's point charges (Phys. Rev. B 89, 195205) in the crystal's calculated static permittivity. Bader charges are from critic2, with the smooth valence density summed in the whole density's basins, so they can differ from all-electron ones. The warm-ups start from neutral atoms' density, which in a charged cell draws a harmless warning from VASP's mixer (BRMIX).", "definitions": "A positive shift is to a higher binding energy. It's that between two peaks of one sample, with one Fermi level, in the limit of few defects. A defect that moves the Fermi level also moves all the peaks together, which isn't counted. A charged defect's own potential is counted, with no screening by free carriers or by a nearby defect of the other sign. The initial-state part is from the Kohn–Sham core level in the ground state, and the screening part is the rest, which is negative where the electrons screen the hole better than at the reference. The final state is the one that an SCF with a closed shell reached, and there are no satellites, widths or intensities. Few atoms lie beside a dilute defect, so a shift doesn't show that its peak could be seen. A small v is a vacancy.", "lab_check": "This method missed its lab check, whose mark was a mean miss of 25%. On 36 shifts of a host's atom with one or two known bonds changed, r²SCAN's mean miss was 0.63 eV, or 56% of the measured shifts' mean size (59% in HSE06 and 52% in PBEsol). Of the 34 that were measured at 0.3 eV or more, it gave 33 the right sign and 1 almost no shift, but it gave the smaller shift of Si–H in silicon the wrong sign. All are lines of O, C, Si, Ge or As, so no metal's line was checked, and none was measured at a lone defect in a bulk crystal. They are of the same bond at a surface, at an interface or in a film, where its strain, screening and charge differ. Our shift was too large in 13 of the 14 where our defect was charged (mostly O–H), and too small in 15 of the 22 where it was neutral. On 6 shifts between two forms of a guest, mostly in heavily doped or implanted samples, r²SCAN's mean miss was 2.55 eV (89%), with every sign right. Most of that miss is from two shifts in SiO₂ between forms of opposite charge, which it made about 2.5 times too large.", "known_error": "In our tests in r²SCAN, a cell about twice as large moved 35 shifts at 16 charged defects by a mean 0.02 eV (1.5% of their mean size) and at most 0.08, and 12 shifts at 6 neutral ones by a mean 0.04 eV (6%) and at most 0.15, at a deep defect in silicon. A cutoff of 600 eV with harder PAW files for the light elements moved 20 shifts by a mean 0.01 eV (0.7%). Like atoms' core levels in the perfect cells differ by up to 0.04 eV, and mostly by under 0.01, so a shift of under 0.1 eV means little. Searching 61 defects again, with three times the random moves, found a lower state at 7 of their 183 stable charges (4%).", "notes": ["Sb's own line isn't given, as this defect is the reference for Sb's other forms in this crystal.", "With one k-point, atoms that should be alike beside a deep defect in silicon can differ in their places and shifts, and the most shifted of them is the one given. This host's narrow gap probably gives it the same error.", "In our tests on a few gas molecules, the frozen core of this PAW file for Si made Si 2p shifts about 10% larger than all-electron ΔSCF's in PySCF with bonds to F or Cl, and about 20% with bonds to O."], "lines": [{"line": "Ge 2p", "atom": "Ge2", "which": "the Ge whose bonds the defect changes most, or one of several such, which is on or near a site of its own, 2.6 Å from the nearest part of the defect", "neighbours_in_r²SCAN": "3 Si at 2.39 Å and 1 Sb at 2.61 Å", "against": "the line of Ge in the perfect crystal", "shift_eV": {"r²SCAN": 0.51, "HSE06": 0.53, "PBEsol": 0.47}, "agreement_between_methods": "The three methods agree on the sign. They span 0.06 eV, or 12% of their mean size.", "parts_in_r²SCAN_eV": {"initial_state": 0.54, "screening": -0.03}, "alignment_and_images_included_in_r²SCAN_eV": 0.21, "reference_sites_in_r²SCAN": [{"neighbours": "4 Si at 2.40 Å", "Bader_charge_e": -0.35}]}, {"line": "Si 2p", "atom": "Si6", "which": "of the Si at and around the defect, the one with the largest initial-state shift, which is on or near a site of its own, 4.0 Å from the nearest part of the defect", "neighbours_in_r²SCAN": "4 Ge at 2.39 to 2.40 Å", "against": "the line of Si in the perfect crystal", "shift_eV": {"r²SCAN": 0.29, "HSE06": 0.29, "PBEsol": 0.27}, "agreement_between_methods": "The three methods agree on the sign. They span 0.02 eV, or 7% of their mean size.", "parts_in_r²SCAN_eV": {"initial_state": 0.28, "screening": 0.01}, "alignment_and_images_included_in_r²SCAN_eV": 0.2, "reference_sites_in_r²SCAN": [{"neighbours": "4 Ge at 2.40 Å", "Bader_charge_e": 0.35}]}], "structure_in_r²SCAN": {"shape": "One Sb lies on a 4-fold site of Si, with 4 Ge at 2.61 Å.", "largest_force_eV_per_Å": 0.02, "triplet_above_the_closed_shell_at_this_structure_and_k_point_eV": 1.09, "nearest_and_most_shifted_atoms": {"columns": "atom, x, y and z (Å from the defect's middle), and initial-state shift (eV; Ge 2p and Si 2p) from its own site in the perfect crystal, or for one of the defect's own atoms from its reference. The initial-state shifts of Ge are rough here, with the d shell frozen, which has moved them by up to 0.6 eV, or more than their size", "rows": ["Sb1 0.000 0.000 0.000 –", "Ge2 -1.511 -1.505 -1.511 +0.57", "Ge3 1.505 1.511 -1.511 +0.57", "Ge4 -1.511 1.511 1.505 +0.57", "Ge5 1.509 -1.509 1.509 +0.56", "Si6 2.809 -2.809 -0.017 +0.28", "Si7 2.809 0.017 2.809 +0.28", "Si8 -0.017 -2.809 2.809 +0.28", "Si9 0.013 -2.808 -2.812 +0.28", "Si10 2.808 -0.013 -2.812 +0.28", "Si11 2.808 2.813 0.013 +0.28", "Si12 0.013 2.812 2.808 +0.28", "Si13 -2.812 -0.013 2.808 +0.28", "Si14 -2.813 -2.808 0.013 +0.28", "Si15 -0.020 2.813 -2.813 +0.28", "Si16 -2.813 0.020 -2.813 +0.28", "Si17 -2.813 2.813 -0.020 +0.28"]}, "primitive_cell_Å": ["2.7734 -2.7734 0.0000", "-2.7734 0.0000 -2.7734", "2.7734 2.7734 0.0000"], "supercell_matrix": [[3, 6, 3], [3, 0, 3], [3, 0, -3]], "nearest_image_Å": 16.6}, "run_times": ["r²SCAN relaxation in VASP, with core levels and a triplet's single point (216 atoms): 931 s on 16 vCPUs (AMD EPYC).", "r²SCAN relaxation of the perfect cell in VASP, with core levels (216 atoms): 697 s on 16 vCPUs (AMD EPYC).", "r²SCAN single point in VASP, and its Bader charges in critic2, 2 runs (216 atoms): 859 to 877 s each on 16 vCPUs (AMD EPYC).", "r²SCAN single points without a core hole and with each, in VASP, from a semilocal warm-up, 4 runs (216 atoms): 925 to 1,519 s each on 16 vCPUs (AMD EPYC, Intel Xeon).", "HSE06 single point without a core hole, in VASP, from a semilocal warm-up, 4 runs (216 atoms): 1,631 to 2,554 s each on 16 vCPUs (AMD EPYC, Intel Xeon).", "HSE06 single point with a core hole, in VASP, from a semilocal warm-up, 4 runs (216 atoms): 1,538 to 3,313 s each on 16 vCPUs (AMD EPYC).", "PBEsol single points without a core hole and with each, in VASP, from a semilocal warm-up, 4 runs (216 atoms): 280 to 800 s each on 16 vCPUs (AMD EPYC, Intel Xeon).", "PBEsol single point without a core hole, in VASP, from a semilocal warm-up (216 atoms): 227 s on 16 vCPUs (Intel Xeon)."]}